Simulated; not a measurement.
{"formula": "Ti2VSe4", "space_group": "C2/m", "property": "Bader charges", "method": {"name": "r²SCAN, with Bader's analysis of the density", "program": "our DFT code", "known_error": "In our tests on over 100 crystals, our DFT code's and VASP's mean charges of an element differed by 0.01 e in the median, and by about 0.3 e at most, in perchlorates, where our DFT code's match a calculation with all the electrons."}, "notes": ["Sites are numbered by element in the order of the structure's list, and are given only where an element's atoms differ by 0.05 e or more.", "A Bader charge is not an oxidation state: in a salt it's usually smaller, and in an alloy it also counts how the atoms share the space.", "Our own script averages the atoms' charges, and gives any maximum of the density on a bond between two like atoms of a non-metal or metalloid to those atoms.", "The remaining notes are on the crystal's structure and ground state.", "r²SCAN can choose the wrong magnetic order, or give one to a crystal that really has none."], "caution": "The crystal's structure or ground state is in some doubt; see the notes after the results.", "values": {"mean_charges_e": {"Ti": 1.57, "V": 1.24, "Se": -1.09}, "charges_of_unlike_sites_e": {"Se1": -1.07, "Se2": -1.12}, "mean_basin_volumes_Å3": {"Ti": 10.3, "V": 11.4, "Se": 26.9}}, "structure": {"cell": {"a": 13.615, "b": 3.606, "c": 6.385, "beta": 116.82}, "sites": [["Ti", "4i", 0.2539, 0, 0.2896], ["V", "2a", 0, 0, 0], ["Se", "4i", 0.115, 0, 0.4508], ["Se", "4i", 0.3665, 0, 0.028]], "relaxed_in": "r²SCAN", "starting_structure": "a calculated one from the Materials Project"}, "ground_state": {"method": "r²SCAN", "program": "our DFT code", "energy_above_hull_meV_per_atom": 0, "magnetic_order": "antiferromagnetic"}, "notes_on_the_results": {"notes": ["The remaining notes are on the crystal's structure and ground state.", "Learned potentials relaxed some other structures of this formula and put them higher, and DFT didn't calculate them, so one may still be lower.", "In its magnetic order, a distortion shifts atoms by up to 0.10 Å, which is averaged out in the structure that is given.", "Calculated moments can open a gap as narrow as this crystal's in one that is really a metal, as r²SCAN's do in TaSe₂, though a real gap may also be wider."]}, "run_times": {"this_property": ["Our DFT code, r²SCAN single point with Bader charges (28 atoms, 192 k-points, spin-polarised): 4.4 min on 16 vCPUs (AMD EPYC)."]}}